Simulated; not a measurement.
{"formula": "RbZnPS4", "space_group": "P2_1/m", "property": "electric field gradients and quadrupole couplings", "method": {"name": "r²SCAN+rVV10", "program": "dft", "known_error": "In our tests on 74 crystals, 83 quadrupole couplings of various elements lay typically 10% from the measured ones, and within 25% four times in five, though small ones can be far off."}, "notes": ["The gradients are for atoms at rest. Vzz is the tensor's principal value of largest size. A coupling is the size of eQVzz/h, for the isotope's tabulated quadrupole moment Q (Stone, IAEA, INDC(NDS)-0833, 2021). A site's number counts its element's sites in the structure's order.", "The remaining notes are on the crystal's structure and ground state.", "The gap in r²SCAN+rVV10 is typically 20 to 30% too narrow, by our tests."], "structure": {"cell": {"a": 5.829, "b": 7.125, "c": 8.843, "beta": 106.74}, "sites": [["Rb", "2e", 0.2213, 0.25, 0.3991], ["Zn", "2e", 0.1848, 0.25, 0.8344], ["P", "2e", 0.667, 0.25, 0.8034], ["S", "2e", 0.8181, 0.25, 0.6194], ["S", "2e", 0.9527, 0.25, 1.0033], ["S", "4f", 0.4476, 0.0217, 0.7882]], "relaxed_in": "r²SCAN+rVV10", "starting_structure": "a calculated one from the Alexandria database"}, "values": {"sites": {"Rb": {"Vzz_1e21_V_per_m2": 1.29, "asymmetry": 0.61, "isotope": "87Rb", "quadrupole_coupling_size_MHz": 4.17, "highest_NQR_line_MHz": 2.21}, "Zn": {"Vzz_1e21_V_per_m2": -4.98, "asymmetry": 0.54, "Vzz_axis": "towards a neighbouring S", "isotope": "67Zn", "quadrupole_coupling_size_MHz": 14.7, "highest_NQR_line_MHz": 4.2}, "P": {"Vzz_1e21_V_per_m2": 1.12, "asymmetry": 0.09}, "S1": {"Vzz_1e21_V_per_m2": 17.4, "asymmetry": 0.32, "isotope": "33S", "quadrupole_coupling_size_MHz": 29.2, "highest_NQR_line_MHz": 14.8}, "S2": {"Vzz_1e21_V_per_m2": 18.4, "asymmetry": 0.66, "isotope": "33S", "quadrupole_coupling_size_MHz": 31.0, "highest_NQR_line_MHz": 16.6}, "S3": {"Vzz_1e21_V_per_m2": 17.8, "asymmetry": 0.51, "isotope": "33S", "quadrupole_coupling_size_MHz": 29.8, "highest_NQR_line_MHz": 15.5}}}, "ground_state": {"method": "r²SCAN+rVV10", "program": "dft", "energy_above_hull_meV_per_atom": 64, "magnetic_order": "none"}, "run_times": {"this_property": ["r²SCAN+rVV10 single point with electric field gradients (14 atoms, 120 k-points): 13 s on 16 vCPUs (Intel Xeon)."]}}